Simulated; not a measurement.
{"material": "amorphous Hf₄₅Zr₂₃Si₁₈Al₁₄ oxynitride with 23% N", "family": "amorphous high-κ oxides", "design": {"base": "Hf", "second": "Al", "second_percent": 14, "third": "Zr", "third_percent": 23, "fourth": "Si", "fourth_percent": 18, "nitrogen": 23}, "nominal_atomic_percent": {"Al": 5.13, "Hf": 16.48, "N": 14.58, "O": 48.8, "Si": 6.59, "Zr": 8.42}, "method": "One cell of this glass, which learned potentials quenched from the melt and DFT then relaxed. One cell's values scatter about the glass's. Springs kept the hot anions from pairing. So fast a quench leaves more disorder than a real glass has, and the composition may really crystallise or unmix. VASP then calculated the cells in r²SCAN+rVV10 at one k-point, without spin. A cell counts as relaxed if no force is over 0.15 eV/Å. A learned potential proposes how the ions follow a strain or a field, and directions in which it slides are pinned. That can leave one cell's modulus a fifth too high. The moduli are Voigt's averages, an upper bound. Neighbours are counted within 1.32 times the cation's usual distance to its three nearest anions, and their means are over the cations. The mean bond length averages each kind of bond's median. The formation energy is from the elements' crystals and molecules, whose runs had their own cutoff and k-meshes, with no correction. The electrons' responses are plain r²SCAN's. The spectrum is of independent electrons on a finer mesh, with the empty bands raised by HSE06's shift. Tauc's line is fitted where α is 30,000 to 200,000 per cm, and no gap is given where it ends well below the cells' lowest transitions. The index is at 633 nm, from ε∞ in a finite field, with that spectrum's dispersion.", "check_against_measurements": {"summary": "Against measurements on dense films and bulk glasses of oxides and oxynitrides, this method's mean error, and its root-mean-square error in a change, were: density 1% low and 5% (45 cases); Young's modulus 18% low and 21% (29 cases); index 1% high and 3% (34 cases); dielectric constant κ 3% low and 37% (76 cases); Tauc gap 13% low and 23% (31 cases, and 1 with no value). Over amorphous materials of all sorts, they were 1% high and 2% for 50 bond lengths, and 1% high and 13% for 53 coordination numbers. No formation energy or thermal conductivity was compared.", "properties": {"density": {"bar": "met", "least_change_taken_as_resolved": "12%"}, "Young's modulus": {"bar": "missed, with an error in a change of 21% (23% among films), against a bar of 11% and 64% for predicting no change", "least_change_taken_as_resolved": "26%"}, "refractive index": {"bar": "missed, with an error in a change of 4.1% among films, against a bar of 3.5% and 19% for predicting no change", "least_change_taken_as_resolved": "7%"}, "dielectric constant κ": {"bar": "missed, with an error in a change of 37% (45% among films), against a bar of 15% and 90% for predicting no change", "least_change_taken_as_resolved": "57%"}, "Tauc gap": {"bar": "missed, with an error in a change of 23%, against a bar of 9% and 39% for predicting no change", "least_change_taken_as_resolved": "26%"}, "mean bond length": {"bar": "missed, with an error in a change of 2.7% among films, against a bar of 2% and 22% for predicting no change", "least_change_taken_as_resolved": "4%"}, "mean coordination number": {"bar": "missed, with an error in a change of 13% (15% among films), against a bar of 10% and 69% for predicting no change", "least_change_taken_as_resolved": "17%"}}}, "atoms_in_the_cell": {"Al": 5, "Hf": 16, "N": 15, "O": 49, "Si": 7, "Zr": 9}, "density_g_per_cm3": 6.832, "youngs_modulus_gpa": 130.414, "mean_coordination": 5.568, "mean_bond_length_angstrom": 2.045, "formation_energy_ev_per_atom": -2.996, "static_dielectric_constant": 17.606, "refractive_index": 2.164, "tauc_gap_ev": 3.774, "bulk_modulus_gpa": 120.246, "shear_modulus_gpa": 49.428, "electronic_dielectric_constant": 4.487, "hse06_gap_between_levels_at_gamma_ev": 3.944, "failures": [], "structure_from_the_learned_potential": {"cubic_cell_side_angstrom": 10.69, "positions_angstrom": {"Al": [[3.479, 4.186, 4.521], [9.143, 8.784, 6.196], [9.254, 5.777, 0.552], [10.606, 8.445, 1.084], [8.152, 5.807, 5.64]], "Hf": [[0.183, 0.72, 7.214], [4.616, 4.799, 1.397], [2.327, 6.772, 2.864], [7.766, 10.465, 1.561], [10.54, 1.019, 0.377], [8.712, 2.875, 6.529], [1.736, 3.617, 7.223], [3.949, 9.903, 3.959], [4.798, 1.477, 0.394], [1.677, 4.041, 0.402], [8.154, 0.476, 8.995], [3.313, 7.82, 6.447], [2.283, 1.629, 2.491], [0.44, 6.085, 5.451], [6.541, 0.047, 6.011], [6.571, 5.963, 9.755]], "N": [[4.57, 10.239, 10.161], [7.164, 1.967, 5.191], [2.264, 4.275, 9.077], [10.496, 2.828, 7.618], [2.006, 10.681, 3.87], [6.365, 1.289, 1.719], [10.003, 1.841, 4.964], [3.913, 6.133, 7.241], [5.909, 4.601, 8.217], [3.469, 2.962, 0.924], [4.084, 5.602, 3.402], [4.016, 8.317, 2.533], [10.643, 8.515, 9.944], [8.465, 1.384, 0.221], [4.743, 8.316, 5.11]], "O": [[9.416, 7.036, 6.056], [7.574, 9.193, 5.595], [8.522, 6.889, 9.802], [8.057, 9.479, 10.32], [1.871, 4.368, 5.309], [8.856, 8.96, 7.971], [1.48, 3.582, 2.481], [3.686, 2.556, 3.812], [9.295, 4.506, 1.794], [1.665, 7.607, 7.832], [9.375, 7.237, 1.644], [9.4, 4.568, 5.041], [9.929, 9.996, 1.582], [4.513, 3.905, 5.927], [1.452, 8.307, 1.84], [0.159, 1.539, 2.442], [6.004, 3.169, 10.462], [4.558, 5.808, 10.246], [8.419, 2.713, 3.02], [6.346, 10.318, 8.146], [7.785, 6.605, 3.92], [5.759, 0.055, 4.069], [10.187, 0.455, 9.104], [0.145, 5.538, 10.428], [6.534, 5.675, 1.029], [1.952, 7.358, 4.964], [1.818, 0.344, 0.716], [4.666, 2.017, 8.765], [8.688, 0.753, 7.029], [2.1, 1.607, 7.046], [6.021, 7.841, 9.275], [9.734, 8.519, 3.833], [4.122, 9.07, 7.894], [0.163, 2.885, 10.478], [10.563, 9.853, 5.903], [0.551, 5.78, 3.448], [8.473, 0.175, 3.446], [6.003, 3.728, 2.491], [8.494, 4.751, 7.325], [2.609, 5.734, 1.112], [2.566, 8.187, 10.045], [6.348, 5.824, 5.79], [0.515, 5.325, 7.326], [4.438, 0.325, 6.166], [7.293, 2.299, 8.279], [7.253, 8.586, 2.469], [1.677, 10.146, 8.297], [8.309, 4.514, 10.162], [3.968, 0.401, 2.085]], "Si": [[5.95, 3.064, 8.806], [9.02, 8.405, 9.461], [5.221, 5.113, 6.77], [8.55, 7.749, 3.04], [5.356, 9.259, 8.993], [8.513, 1.6, 4.181], [1.363, 8.685, 9.02]], "Zr": [[9.976, 4.499, 8.808], [3.581, 0.474, 7.897], [5.671, 2.069, 3.575], [10.682, 10.469, 3.825], [3.147, 9.414, 0.955], [10.332, 3.701, 3.331], [7.655, 3.203, 1.139], [2.96, 6.162, 9.124], [5.568, 7.186, 3.72]]}}, "structure_relaxed_by_dft": {"cubic_cell_side_angstrom": 10.673, "positions_angstrom": {"Al": [[3.442, 4.167, 4.508], [9.13, 8.764, 6.182], [9.239, 5.775, 0.55], [10.592, 8.434, 1.088], [8.129, 5.795, 5.647]], "Hf": [[0.17, 0.729, 7.187], [4.61, 4.785, 1.388], [2.323, 6.758, 2.869], [7.723, 10.434, 1.569], [10.518, 1.015, 0.376], [8.678, 2.885, 6.538], [1.73, 3.626, 7.216], [3.961, 9.897, 3.958], [4.797, 1.476, 0.391], [1.658, 4.049, 0.412], [8.143, 0.471, 8.98], [3.298, 7.821, 6.441], [2.284, 1.624, 2.483], [0.428, 6.081, 5.435], [6.552, 0.043, 5.992], [6.564, 5.945, 9.733]], "N": [[4.619, 10.19, 10.187], [7.163, 1.976, 5.175], [2.262, 4.256, 9.075], [10.461, 2.827, 7.626], [2.014, 10.666, 3.859], [6.365, 1.319, 1.725], [10.011, 1.831, 4.959], [3.889, 6.128, 7.235], [5.887, 4.587, 8.197], [3.47, 2.957, 0.925], [4.069, 5.579, 3.406], [4.034, 8.289, 2.536], [10.627, 8.516, 9.932], [8.429, 1.358, 0.228], [4.739, 8.304, 5.117]], "O": [[9.389, 7.022, 6.062], [7.566, 9.165, 5.569], [8.521, 6.869, 9.773], [8.038, 9.452, 10.307], [1.831, 4.36, 5.282], [8.843, 8.958, 7.953], [1.497, 3.576, 2.483], [3.674, 2.538, 3.816], [9.294, 4.511, 1.79], [1.652, 7.595, 7.813], [9.354, 7.228, 1.631], [9.381, 4.563, 5.042], [9.905, 9.975, 1.587], [4.472, 3.894, 5.924], [1.457, 8.284, 1.832], [0.177, 1.53, 2.429], [5.989, 3.184, 10.454], [4.558, 5.785, 10.223], [8.44, 2.701, 3.006], [6.335, 10.297, 8.117], [7.776, 6.574, 3.919], [5.765, 0.066, 4.055], [10.172, 0.471, 9.085], [0.156, 5.541, 10.417], [6.542, 5.685, 1.034], [1.948, 7.339, 4.952], [1.827, 0.353, 0.688], [4.668, 1.986, 8.767], [8.659, 0.753, 7.007], [2.082, 1.618, 7.022], [6.024, 7.811, 9.203], [9.724, 8.483, 3.833], [4.1, 9.074, 7.885], [0.147, 2.884, 10.483], [10.539, 9.835, 5.888], [0.544, 5.768, 3.431], [8.463, 0.176, 3.439], [6.01, 3.744, 2.49], [8.465, 4.765, 7.324], [2.616, 5.733, 1.106], [2.566, 8.184, 10.024], [6.323, 5.807, 5.776], [0.521, 5.321, 7.314], [4.425, 0.324, 6.131], [7.277, 2.289, 8.272], [7.242, 8.56, 2.465], [1.667, 10.131, 8.259], [8.294, 4.508, 10.147], [3.969, 0.394, 2.076]], "Si": [[5.933, 3.06, 8.797], [9.004, 8.392, 9.442], [5.189, 5.104, 6.761], [8.538, 7.717, 3.036], [5.353, 9.237, 8.972], [8.519, 1.6, 4.183], [1.357, 8.681, 9.001]], "Zr": [[9.959, 4.511, 8.794], [3.565, 0.484, 7.856], [5.67, 2.088, 3.577], [10.662, 10.434, 3.809], [3.161, 9.388, 0.963], [10.327, 3.692, 3.336], [7.652, 3.213, 1.149], [2.944, 6.159, 9.124], [5.558, 7.154, 3.721]]}}, "run_times": ["melt and quench on the learned potential PET-MAD-S 1.6 (with VASP's single points, to correct its pressure), 6 runs (98 to 104 atoms): 5,263 to 7,716 s each on 4 vCPUs (AMD EPYC).", "r²SCAN+rVV10 relaxation in VASP, 6 runs (98 to 104 atoms): 469 to 1,911 s each on 16 vCPUs (AMD EPYC).", "r²SCAN response to a field in VASP, 4 runs (98 to 104 atoms): 1,842 to 2,497 s each on 16 vCPUs (AMD EPYC).", "r²SCAN+rVV10 force constants in VASP, 4 runs (98 to 104 atoms): 479 to 687 s each on 16 vCPUs (AMD EPYC, Intel Xeon).", "r²SCAN+rVV10 elastic constants in VASP, 6 runs (98 to 104 atoms): 814 to 1,491 s each on 16 vCPUs (AMD EPYC, Intel Xeon).", "HSE06 levels in VASP, 4 runs (98 to 104 atoms): 234 to 259 s each on 16 vCPUs (AMD EPYC).", "r²SCAN optical spectrum in VASP, 4 runs (98 to 104 atoms): 742 to 1,141 s each on 16 vCPUs (AMD EPYC)."]}